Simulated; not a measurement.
{"material": "NbNiGe", "space_group": "Pnma (62)", "method": "Plane-wave PAW DFT in our DFT code, on a perfect, fully ordered crystal, which may really be disordered, or stable only at another pressure or temperature. The main method, r²SCAN, relaxed it at 0 K within its space group, and searched its primitive cell for a lower electronic or magnetic state. Its Fermi surface is in r²SCAN, PBEsol, LAK (the meta-GGA of Lebeda, Aschebrock and Kümmel), HSE06 and r²SCAN with spin–orbit coupling, all from that structure and any moments, with no further search. Spin–orbit coupling is left out unless it's named. The interpolated bands were cut into sheets at a row of energies, for a thermal mean at 295 K, and Chambers's formula was summed over the electrons' semiclassical orbits on them, without magnetic breakdown. Except in any section on phonons, the scattering isn't calculated. Every state is assumed to have either the same mean free path λ or the same relaxation time, whose size then cancels from the weak-field Hall coefficient. In r²SCAN with spin–orbit coupling the sheets are the program's coarser ones, since the run with the usual ones failed. The Hall tensors for assumed scattering in r²SCAN with spin–orbit coupling, at 295 K, and any bands' parts of them, come instead from further runs, in which our own code summed the weak-field limit of Chambers's formula over the sheets' triangles, with no orbits. Those sheets were cut at the usual accuracy.", "definitions": "The Hall tensor R is that of E = (R B) × J, and is negative for electrons. Its mean is a third of its trace. The Hall density is 1/|eR|, from that mean, and counts the carriers only for a single round pocket. ρλ is the resistivity times an equal path, and its mean is that of the mean conductivity. The Hall mobility is the size of the mean R over the mean resistivity, so in an anisotropic metal it mixes directions. It's left out where the anisotropy is extreme, or puts it above the mobility for every choice of axes. The ballistic conductance is per area of the named plane. x lies along a, y in the plane of a and b, and z at right angles to both.", "tests": "Our tests, as shares of a Hall tensor's largest component (or of 0.5e-10 m³/C, if that is more), for assumed scattering: in the main method, finer meshes and sheets moved about 4,000 metals' tensors at 0 K by a median 0.3%, about one in 100 by over 10%, and the worst by 56%. Our own sum over the triangles stands in for the orbits where the usual sheets failed, where ρλ differs over tenfold between directions, or where the tensors at 0 and 295 K lie very far apart. In PBEsol, VASP with BoltzTraP2 repeated 131 cells of up to 8 atoms within a median 2.5% for equal paths and 5% for equal times, though a tenth were over about 20% off, and the worst 73%. The finer settings moved the mean transverse magnetoresistance at 100 T nm by a median 0.3% of itself and up to 20%, where it's over 0.001%. HSE06's k-mesh is twice as coarse as the others', and neither it nor the phonons' meshes were tested.", "lab_check": "Our Hall coefficients missed their lab check, which was fixed beforehand for equal paths. In 15 nonmagnetic compounds at room temperature, two of them silicides and none an aluminide, the main method's differed from the measured ones by a median 59%, with one sign wrong, and 5 of 14 elements' signs were wrong too. For equal times the compounds' differed by 57%, with no sign wrong. With the phonons' own scattering they differed by 39%, with no sign wrong, in the 14 that gave a value. Most of the measurements are of films or were read off figures, and three doubtful ones were left out. Other studies of three of our worst misses, which we looked for only afterwards, differ from those used by up to tenfold and lie nearer to ours, so these figures may overstate our errors up to twofold.", "series": ["Crystals in Pnma with 4 Ge, 4 Ni and 4 X in the primitive cell: Hall coefficients", "Crystals in Pnma with 4 Ge, 4 Nb and 4 X in the primitive cell: Hall coefficients", "Crystals in Pnma with 4 Nb, 4 Ni and 4 X in the primitive cell: Hall coefficients"], "doubts": ["Some of these results are doubtful; see the notes after them."], "with_the_phonons'_scattering": "Its phonons weren't calculated, so its stability is unchecked too.", "Hall_coefficient_at_295_K_for_assumed_scattering_1e-10_m3_C": {"r²SCAN": {"equal_mean_free_paths": {"field along a": -0.378, "field along b": 1.35, "field along c": -2.12, "mean": -0.385}, "equal_relaxation_times": {"field along a": -2.29, "field along b": 0.315, "field along c": -4.01, "mean": -2.0}}, "PBEsol": {"equal_mean_free_paths": {"field along a": 1.1, "field along b": 1.25, "field along c": -2.11, "mean": 0.081}, "equal_relaxation_times": {"field along a": -0.634, "field along b": 0.753, "field along c": -4.09, "mean": -1.32}}, "LAK": {"equal_mean_free_paths": {"field along a": -1.59, "field along b": 1.4, "field along c": -2.11, "mean": -0.769}, "equal_relaxation_times": {"field along a": -3.98, "field along b": 0.032, "field along c": -3.97, "mean": -2.64}}, "HSE06": {"equal_mean_free_paths": {"field along a": -1.86, "field along b": 3.31, "field along c": -0.159, "mean": 0.43}, "equal_relaxation_times": {"field along a": -3.35, "field along b": 1.79, "field along c": -0.811, "mean": -0.788}}, "r²SCAN with spin–orbit coupling": {"equal_mean_free_paths": {"field along a": -0.059, "field along b": 1.52, "field along c": -2.21, "mean": -0.251}, "equal_relaxation_times": {"field along a": -1.94, "field along b": 0.678, "field along c": -4.04, "mean": -1.77}}}, "its_mean_for_equal_paths": {"sign": "The methods disagree on its sign.", "range_across_methods_1e-10_m3_C": 1.2, "as_percent_of_their_mean_size": 310.0, "equal_times_give_the_opposite_sign_in": ["PBEsol", "HSE06"]}, "from_that_mean": {"r²SCAN": {"sign": "as of electrons", "Hall_density_1e22_per_cm3": 16.2, "Hall_density_per_atom": 2.29, "Hall_mobility_for_each_nm_of_path_cm2_V_s": 0.2}, "LAK": {"sign": "as of electrons", "Hall_density_1e22_per_cm3": 8.12, "Hall_density_per_atom": 1.15, "Hall_mobility_for_each_nm_of_path_cm2_V_s": 0.396}, "r²SCAN with spin–orbit coupling": {"sign": "as of electrons", "Hall_density_1e22_per_cm3": 24.9, "Hall_density_per_atom": 3.51, "Hall_mobility_for_each_nm_of_path_cm2_V_s": 0.129}}, "by_band_in_r²SCAN_for_equal_paths": {"about": "The bands near the Fermi level, upwards in energy, but for those with next to no part. Two that a screw axis sticks together on a face of the zone count as one.", "bands": [{"percent_of_the_conductivity": 46.9, "part_of_the_mean_Hall_coefficient_1e-10_m3_C": 5.39}, {"percent_of_the_conductivity": 53.1, "part_of_the_mean_Hall_coefficient_1e-10_m3_C": -5.78}]}, "magnetoresistance": {"about": "The rise of the resistivity in a field, in % and to no finer than 0.001, for equal paths. It depends only on the field times the path. A mean is over fields and currents along x, y and z. These values have no lab check.", "transverse_mean": {"r²SCAN": {"100 T nm": 2.1, "1000 T nm": 43.0}, "PBEsol": {"100 T nm": 2.1, "1000 T nm": 45.0}, "LAK": {"100 T nm": 2.1, "1000 T nm": 43.0}, "HSE06": {"100 T nm": 2.0, "1000 T nm": 41.0}, "r²SCAN with spin–orbit coupling": {"100 T nm": 2.9, "1000 T nm": 59.0}}, "longitudinal_mean": {"r²SCAN": {"100 T nm": 1.3, "1000 T nm": 22.0}, "PBEsol": {"100 T nm": 1.3, "1000 T nm": 23.0}, "LAK": {"100 T nm": 1.3, "1000 T nm": 22.0}, "HSE06": {"100 T nm": 1.2, "1000 T nm": 21.0}, "r²SCAN with spin–orbit coupling": {"100 T nm": 1.1, "1000 T nm": 16.0}}, "in_r²SCAN_at_100_T_nm": {"field along x": {"current along x": 0.84, "current along y": 2.4, "current along z": 1.3}, "field along y": {"current along x": 2.0, "current along y": 2.0, "current along z": 2.2}, "field along z": {"current along x": 1.5, "current along y": 3.1, "current along z": 1.0}}}, "Fermi_surface": {"r²SCAN": {"rho_lambda_1e-16_ohm_m2": {"along a": 13.5, "along b": 29.3, "along c": 21.0, "mean": 19.2}, "mean_speed_1e5_m_s": 2.76, "ballistic_conductance_1e15_S_m2": {"(001)": 0.357, "(100)": 0.491, "(010)": 0.298, "(110)": 0.343, "(101)": 0.445, "(011)": 0.328, "(111)": 0.36}}, "PBEsol": {"rho_lambda_1e-16_ohm_m2": {"along a": 13.4, "along b": 28.5, "along c": 20.9, "mean": 19.1}, "mean_speed_1e5_m_s": 2.59, "ballistic_conductance_1e15_S_m2": {"(001)": 0.358, "(100)": 0.492, "(010)": 0.304, "(110)": 0.349, "(101)": 0.447, "(011)": 0.332, "(111)": 0.365}}, "LAK": {"rho_lambda_1e-16_ohm_m2": {"along a": 13.6, "along b": 29.7, "along c": 21.1, "mean": 19.4}, "mean_speed_1e5_m_s": 2.77, "ballistic_conductance_1e15_S_m2": {"(001)": 0.357, "(100)": 0.487, "(010)": 0.297, "(110)": 0.339, "(101)": 0.441, "(011)": 0.326, "(111)": 0.356}}, "HSE06": {"rho_lambda_1e-16_ohm_m2": {"along a": 14.4, "along b": 30.3, "along c": 23.6, "mean": 20.7}, "mean_speed_1e5_m_s": 3.84, "ballistic_conductance_1e15_S_m2": {"(001)": 0.323, "(100)": 0.46, "(010)": 0.294, "(110)": 0.321, "(101)": 0.414, "(011)": 0.312, "(111)": 0.334}}, "r²SCAN with spin–orbit coupling": {"rho_lambda_1e-16_ohm_m2": {"along a": 13.6, "along b": 29.7, "along c": 21.3, "mean": 19.5}, "mean_speed_1e5_m_s": 2.71, "ballistic_conductance_1e15_S_m2": {"(001)": 0.351, "(100)": 0.484, "(010)": 0.293, "(110)": 0.34, "(101)": 0.44, "(011)": 0.324, "(111)": 0.356}}}, "at_0_K": {"Hall_coefficient_1e-10_m3_C": {"r²SCAN": {"equal_mean_free_paths": {"field along a": -1.47, "field along b": 1.18, "field along c": -2.43, "mean": -0.904}, "equal_relaxation_times": {"field along a": -3.45, "field along b": -0.22, "field along c": -4.96, "mean": -2.88}}}, "largest_change_of_a_component_with_finer_meshes_and_sheets_in_r²SCAN": {"equal_mean_free_paths": {"1e-10_m3_C": 0.009, "percent_of_the_largest_component": 0.4}, "equal_relaxation_times": {"1e-10_m3_C": 0.02, "percent_of_the_largest_component": 0.4}}}, "copper_calculated_likewise": {"Hall_coefficient_at_295_K_1e-10_m3_C": {"with_the_phonons'_scattering": {"r²SCAN": -0.399, "PBEsol": -0.389, "RPBE": -0.477}, "equal_mean_free_paths": {"r²SCAN": -0.357, "PBEsol": -0.358, "LAK": -0.35, "HSE06": -0.375}, "equal_relaxation_times": {"r²SCAN": -0.452, "PBEsol": -0.453, "LAK": -0.444, "HSE06": -0.472}}, "transverse_magnetoresistance_at_100_T_nm_percent": {"r²SCAN": 0.027, "PBEsol": 0.027, "LAK": 0.027, "HSE06": 0.028}}, "structure_in_r²SCAN": {"conventional_cell": {"lengths_A": [6.2974, 3.7537, 7.1751], "angles_deg": [90.0, 90.0, 90.0]}, "primitive_vectors_A": [[6.2974, 0.0, 0.0], [0.0, 3.7537, 0.0], [0.0, 0.0, 7.1751]], "fractional_sites": [["Nb", 0.017, 0.25, 0.1766], ["Nb", 0.483, 0.75, 0.6766], ["Nb", 0.983, 0.75, 0.8234], ["Nb", 0.517, 0.25, 0.3234], ["Ni", 0.1586, 0.25, 0.5701], ["Ni", 0.3414, 0.75, 0.0701], ["Ni", 0.8414, 0.75, 0.4299], ["Ni", 0.6586, 0.25, 0.9299], ["Ge", 0.2823, 0.25, 0.8843], ["Ge", 0.2177, 0.75, 0.3843], ["Ge", 0.7177, 0.75, 0.1157], ["Ge", 0.7823, 0.25, 0.6157]]}, "notes_on_the_results": {"doubts": ["In HSE06 the program warned of a possible lower state, with a gap or unpaired spins, though true metals can get that warning too. None was searched for.", "In r²SCAN its bands' parts of the mean Hall coefficient for equal paths nearly cancel, so unequal scattering could change even its sign.", "In r²SCAN its ρλ differs 2.2-fold between directions, so a polycrystal's Hall coefficient can lie far from this mean."]}, "run_times": ["r²SCAN relaxation of the crystal, with a search for lower electronic states, in our DFT code (12 atoms): 149 s on 32 vCPUs (AMD EPYC).", "r²SCAN Fermi sheets at 295 K, with their orbits in a magnetic field, in our DFT code (12 atoms): 370 s on 16 vCPUs (Intel Xeon).", "r²SCAN Fermi sheets at 0 K, with their orbits in a magnetic field, in our DFT code, 2 runs (12 atoms): 106 to 135 s each on 16 vCPUs (Intel Xeon).", "PBEsol Fermi sheets at 295 K, with their orbits in a magnetic field, in our DFT code (12 atoms): 393 s on 16 vCPUs (Intel Xeon).", "LAK Fermi sheets at 295 K, with their orbits in a magnetic field, in our DFT code (12 atoms): 273 s on 16 vCPUs (AMD EPYC).", "HSE06 Fermi sheets at 295 K, with their orbits in a magnetic field, in our DFT code (12 atoms): 454 s on 16 vCPUs (AMD EPYC 9755).", "r²SCAN with spin–orbit coupling Fermi sheets at 295 K, with their orbits in a magnetic field, in our DFT code, in which at least one calculation stopped for want of memory: 237 s on 16 vCPUs (AMD EPYC).", "r²SCAN with spin–orbit coupling Fermi sheets at 295 K, with their orbits in a magnetic field, in our DFT code (12 atoms): 92 s on 16 vCPUs (AMD EPYC).", "r²SCAN with spin–orbit coupling Fermi sheets at 295 K, for the sum over their triangles, in our DFT code, 2 runs (12 atoms): 337 to 625 s each on 16 vCPUs (AMD EPYC, Intel Xeon)."]}